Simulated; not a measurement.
{"formula": "Sr3Ni6Sb4P2", "space_group": "Immm", "property": "relaxed structure and formation energy", "method": {"name": "r²SCAN", "program": "dft", "known_error": "On compounds other than oxides and halides in our tests, it missed measured formation enthalpies by 0.06 eV per atom and volumes by 1.6% on average. Its competing phases and elements may have used any of our builds. Put on one zero, their energies agreed within 0.13 meV per atom in nine of ten, but about one magnetic run in fifty ended in another state."}, "notes": ["A learned potential took the relaxation's first steps, and DFT finished it. No distortion of lower symmetry was looked for, except any that an order of spins or orbitals brings, so the crystal may be unstable against one.", "The values with spin–orbit coupling rest on a further run, with no atom moved. All the others leave it out.", "The hull is built from a list of measured and predicted phases of these elements, in the same method. Most of those were relaxed by a learned potential and then loosely by DFT, which in a few left the potential's cell as it was.", "In our tests the cohesive energies of 22 transition metals missed by 0.4 eV per atom on average, and a compound carries its elements' errors in proportion.", "The states at the Fermi level are averaged over about 0.1 eV.", "A label such as Sr1 counts that element's sites, in the structure's order.", "Our list of phases has no other structure of this formula, so none was compared."], "structure": {"cell": {"a": 4.192, "b": 10.709, "c": 12.883}, "sites": [["Sr", "2a", 0, 0, 0], ["Sr", "4i", 0, 0, 0.3338], ["Ni", "4h", 0, 0.2127, 0.5], ["Ni", "8l", 0, 0.2706, 0.1338], ["Sb", "8l", 0, 0.3464, 0.3273], ["P", "4g", 0, 0.3895, 0]], "relaxed_in": "r²SCAN", "before_relaxation": {"source": "a calculated one, made by putting other elements into a structure from the Materials Project or the Crystallography Open Database and relaxing it with the learned potential PET-OMat", "space_group": "Immm", "cell": {"a": 4.183, "b": 10.873, "c": 12.935}, "sites": [["Sr", "2a", 0, 0, 0], ["Sr", "4i", 0, 0, 0.3336], ["Ni", "4h", 0, 0.2117, 0.5], ["Ni", "8l", 0, 0.2724, 0.1327], ["Sb", "8l", 0, 0.3451, 0.3274], ["P", "4g", 0, 0.3937, 0]]}}, "values": {"formation_energy_eV_per_atom": -0.674, "energy_above_hull_meV_per_atom": 63, "cohesive_energy_eV_per_atom": 4.02, "band_gap_eV": 0.0, "states_at_fermi_level_per_eV_per_atom": 0.63, "unenhanced_sommerfeld_coefficient_mJ_per_K2_per_mol_of_atoms": 1.48, "density_g_per_cm3": 6.68, "volume_Å3_per_atom": 19.28, "magnetic_order": "none", "formation_energy_with_spin_orbit_eV_per_atom": -0.673, "band_gap_with_spin_orbit_eV": 0.0, "states_at_fermi_level_with_spin_orbit_per_eV_per_atom": 0.63, "dimensions_of_bonding": 3, "is_polar": false, "nearest_neighbours_Å": {"Ni–P": 2.14, "Ni–Sb": 2.49, "Sr–Ni": 3.13}, "neighbours": {"Sr1": "8 Ni (4 at 3.37 and 4 at 3.72 Å), 8 Sb at 3.47 Å and 4 Sr (2 at 4.19 and 2 at 4.30 Å)", "Sr2": "6 Ni (2 at 3.13 and 4 at 3.26 Å), 4 P at 3.22 Å and 4 Sb at 3.38 Å [2 more Sb at 3.71 Å]", "Ni1": "2 P at 2.36 Å (125° apart), 2 Sb at 2.65 Å, 4 Ni at 2.72 Å and 4 Sr (2 at 3.13 and 2 at 3.72 Å)", "Ni2": "1 P at 2.14 Å, 3 Sb (2 at 2.49 and 1 at 2.62 Å), 2 Ni at 2.72 Å and 3 Sr (2 at 3.26 and 1 at 3.37 Å)", "Sb": "4 Ni (2 at 2.49, 1 at 2.62 and 1 at 2.65 Å), 1 Sb at 3.29 Å and 4 Sr (2 at 3.38 and 2 at 3.47 Å) [1 more Sr at 3.71 Å]", "P": "4 Ni (2 at 2.14 and 2 at 2.36 Å), 1 P at 2.37 Å and 4 Sr at 3.22 Å"}, "lowest_mixture_of_other_formulas": [{"formula": "Sr5Sb4", "space_group": "Cmce", "share_of_atoms": 0.323, "formation_energy_eV_per_atom": -1.251, "structure_is_by_analogy": true}, {"formula": "SrNi9P5", "space_group": "P6_3/mmc", "share_of_atoms": 0.308, "formation_energy_eV_per_atom": -0.701, "structure_is_from": "the Materials Project"}, {"formula": "NiSb", "space_group": "P6_3/mmc", "share_of_atoms": 0.246, "formation_energy_eV_per_atom": -0.255, "structure_is_from": "the Materials Project"}, {"formula": "Ni3P", "space_group": "I-4", "share_of_atoms": 0.123, "formation_energy_eV_per_atom": -0.438, "structure_is_from": "the Materials Project"}], "energy_above_that_mixture_meV_per_atom": 63}, "notes_on_the_results": {"notes": ["Through its 4 P, Sr2 shares a face with 1 Sr, and edges with 4 Sr. That count leaves out Ni and Sb.", "The formation energy is relative to fcc Sr (ferromagnetic in r²SCAN, unlike the real metal; the moments lower that metal by about 8 meV per Sr atom), ferromagnetic fcc Ni, rhombohedral Sb and black P (measured enthalpies usually start from red P or else from white P, which lies higher).", "No lower state came from starting with parallel or opposed spins."]}, "run_times": {"relaxation_and_ground_state": ["The learned potential PET-OMat, first guess at the structure, which DFT may not use (15 atoms): 7 s on 4 vCPUs (Intel Xeon).", "r²SCAN single point, 3 runs (15 atoms): from 11 s (144 k-points, light settings) to 30 s (135 k-points, light settings) on 4 vCPUs, summing to 64 s.", "r²SCAN single point, 9 runs: from 10 s (15 atoms, 288 k-points) to 27 s (15 atoms, 135 k-points, spin-polarised, light settings) on 16 vCPUs, summing to 2.2 min.", "r²SCAN relaxation, 2 runs (15 atoms): 19 s (135 k-points, 5 steps) and 33 s (288 k-points, 6 steps) on 16 vCPUs.", "r²SCAN single point with band energies (15 atoms, 160 k-points, bands at 135 k-points): 15 s on 16 vCPUs (AMD EPYC).", "r²SCAN single point with density of states (15 atoms, 81 k-points, 648-point k-mesh for the density of states): 17 s on 16 vCPUs (Intel Xeon).", "r²SCAN+SOC single point with density of states (15 atoms, 81 k-points, 648-point k-mesh for the density of states): 64 s on 16 vCPUs (Intel Xeon).", "Together these used 80 vCPU-minutes."]}}